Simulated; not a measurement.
{"formula": "V3Si0.25Ga0.75", "space_group": "Pm-3n", "property": "random alloy", "of": {"alloy": "V3Si1-xGax", "x": 0.75}, "method": {"name": "r²SCAN on a special quasirandom cell of 64 atoms, at 0 K and without the entropy of mixing", "program": "The DFT code, and icet 4.0 for the arrangement", "known_error": "We have no test on such alloys, and in our tests on eight alloys of two metals, the mixing energy missed the measured or fitted one by 17 meV per atom on average, and by 48 in Cu–Au."}, "notes": ["In our tests on metals, r²SCAN made strong magnets' moments 14% too large on average, and gave moments to many that have no magnetic order, which can also shift a mixing energy.", "The cell holds only 4 Si atoms, so it is a rough stand-in for a random alloy.", "The distances are means over each shared site's 12 nearest atoms.", "The formation energy is relative to bcc V, α-Ga and diamond Si."], "caution": "Some of these results are doubtful; see the notes after them.", "structure": {"cell": {"a": 4.764}, "sites": [["V", "6c", 0.25, 0, 0.5], [{"Si": 0.25, "Ga": 0.75}, "2a", 0, 0, 0]], "relaxed_in": "r²SCAN", "starting_structure": "one between the relaxed V3Si and V3Ga, both begun in the structure of V3Si, which is a measured one from the Crystallography Open Database"}, "values": {"mixing_energy_meV_per_atom": 7.6, "interaction_parameter_eV_per_shared_site": 0.162, "formation_energy_eV_per_atom": -0.306, "net_spin_moment_μB_per_atom": 0.0, "mean_sizes_of_spin_moments_in_atomic_spheres_μB": {"V": 0.72}, "density_g_per_cm3": 6.52, "volume_Å3_per_atom": 13.52, "volume_above_vegards_law_percent": -1.0, "mean_nearest_neighbour_distances_Å": {"V–Si": 2.62, "V–Ga": 2.68}}, "ground_state": {"method": "r²SCAN", "program": "dft", "energy_above_hull_meV_per_atom": 30}, "notes_on_the_results": {"notes": ["Those differ slightly, which adds to the error of any difference between the runs, and can by itself fail a check.", "Among measured and predicted phases the hull is of V3Ga (Fm-3m) and V3Si (Pm-3n), and lies 22 meV per atom below the end members in this structure, from which the mixing energy is taken.", "The mixing energy takes the end members on the cell's own k-points, and would be 7.6 meV per atom with them on their usual meshes. In our tests on small cells of metals, the k-points left errors of up to 4 meV per atom in the mixing energy.", "The cell's spins were started in the antiferromagnetic order that was found for V3Ga. Another cell, which was started in V3Si's order, gave a mixing energy of 7.6 meV per atom, at x = 0.75. No other start was tried, so a lower state may exist, and a real alloy's spins may be disordered. The mixing energy is taken from each end member's own lowest state, which for V3Si is ferromagnetic.", "Of its spins, 8 of the 46 on V ended reversed.", "The structure is the supercell's average, in V3Si's symmetry, and the atoms lie up to 0.11 Å from its sites. A learned potential took the relaxation's first steps, and DFT finished it.", "Another structure of this formula, one from Alexandria in space group Pmmm, lies 5 meV per atom above the crystal, which counts as a tie, and has nearly the same volume."]}, "run_times": {"this_property": ["r²SCAN single point, 11 runs (8 atoms): from 5 s (500 k-points, light settings) to 45 s (500 k-points, spin-polarised, light settings) on 4 vCPUs, summing to 2.8 min.", "r²SCAN single point, 3 runs (16 atoms, spin-polarised, light settings): from 6 s (6×6×6 k-mesh) to 16 s (250 k-points) on 16 vCPUs (AMD EPYC), summing to 32 s.", "r²SCAN relaxation (8 atoms, 500 k-points, spin-polarised, 4 steps): 4 s on 16 vCPUs (AMD EPYC).", "r²SCAN single point with band energies, 2 runs (8 atoms, 864 k-points, bands at 85 k-points, spin-polarised): 16 to 19 s each on 4 vCPUs (AMD EPYC).", "The learned potential PET-OMat, first guess at the structure, which DFT may not use (8 atoms): 7 s on 4 vCPUs (AMD EPYC).", "r²SCAN single point, 13 runs (8 atoms): from 5 s (500 k-points, light settings) to 57 s (1,200 k-points, spin-polarised) on 4 vCPUs (AMD EPYC), summing to 3.7 min.", "r²SCAN single point, 10 runs (spin-polarised): from 9 s (16 atoms, 6×6×6 k-mesh, light settings) to 16 min (64 atoms, 150 k-points) on 16 vCPUs (AMD EPYC), summing to 31 min.", "r²SCAN relaxation, 6 runs (spin-polarised): from 10 s (8 atoms, 500 k-points, 4 steps) to 22 min (64 atoms, 4×4×4 k-mesh, 7 steps) on 16 vCPUs (AMD EPYC), summing to 41 min.", "r²SCAN single point (8 atoms, 500 k-points, spin-polarised, light settings): 2.3 min on 4 vCPUs (AMD EPYC).", "r²SCAN single point with band energies (8 atoms, 864 k-points, bands at 213 k-points, spin-polarised): 23 s on 16 vCPUs (AMD EPYC).", "The learned potential PET-OMat, relaxations of the shaken end members, with the choice of their supercell, 2 runs (64 atoms): 68 to 70 s each on 4 vCPUs (AMD EPYC).", "icet and the learned potential PET-OMat, search for a special quasirandom structure, and its relaxation to start DFT from, 2 runs (64 atoms): 41 s each on 4 vCPUs (AMD EPYC).", "Together these used 20 vCPU-hours.", "Its runs, timed or not, include those on its pure end members."]}}